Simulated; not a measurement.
{"formula": "Cu3AsSe3S", "space_group": "Cm", "property": "Seebeck coefficient against doping and temperature", "of": {"carriers": "electrons"}, "method": {"name": "Boltzmann equation at a constant relaxation time, on r²SCAN's bands with spin–orbit coupling", "program": "The DFT code and BoltzTraP2 26.3.1", "known_error": "In our tests on six undoped semimetals at 300 K, it had the wrong sign in four, and missed the measured coefficients by 9 to 177 μV/K. In later tests with the DFT code on ScAs and WSi₂, whose bands overlap by over 1 eV, it had the right signs, and missed their small coefficients by up to 7 μV/K. Our only test on a doped crystal whose bands overlap by over 0.1 eV in r²SCAN was Cu₃SbSe₄, which is really a semiconductor, and there it missed measured coefficients by up to 340 μV/K."}, "notes": ["BoltzTraP2 interpolated the bands from 616 k-points that symmetry leaves distinct, and misses further points near the edges by about 3 meV.", "Each mass is that of one parabolic band with as many electrons and the same conductivity or Seebeck coefficient. Those are of the electrons alone, and count the undoped crystal's own among them.", "The values without an axis are for grains of all orientations side by side. In so low a symmetry the axes are the conductivity's principal ones, which are found anew at each doping and temperature.", "While one sign of carrier conducts, the coefficient depends on how the relaxation time changes with energy, and not on its length. The second set of values has scattering in proportion to the density of states, which in doped crystals missed measurements by more, nearly always falling short, and sometimes had the wrong sign. Among undoped semimetals it had the measured sign in CoSi, NbP, NbAs, TaAs and ScAs, but on r²SCAN's bands not in Fe₂VAl.", "Doping only moves the Fermi level in the static crystal's bands, which is crude at 10²¹ per cm³. Phonon drag and polarons are left out, and whether the crystal can be so doped or so heated isn't calculated.", "The remaining notes are on the crystal's structure and ground state.", "r²SCAN puts Cu's and Ag's filled d levels too high, so such a compound's gap is typically 0.6 to 1.1 eV too narrow, and can close."], "caution": "Some of these results are doubtful; see the notes after them.", "values": {"net_doping_per_cm3": [1e+18, 1e+19, 1e+20, 1e+21], "seebeck_coefficient_microvolt_per_K": {"300 K": [26, 26, 25, -4], "600 K": [40, 40, 37, -4], "900 K": [47, 47, 44, 7]}, "seebeck_coefficient_with_scattering_by_density_of_states_microvolt_per_K": {"300 K": [19, 18, 18, 0], "600 K": [22, 22, 21, 7], "900 K": [22, 22, 21, 13]}, "seebeck_coefficient_by_axis_microvolt_per_K": {"best conducting": {"300 K": [21, 21, 19, -18], "600 K": [32, 32, 29, -24], "900 K": [37, 36, 33, -7]}, "second": {"300 K": [16, 16, 13, -10], "600 K": [21, 21, 17, -15], "900 K": [25, 24, 21, -17]}, "third": {"300 K": [45, 45, 47, 50], "600 K": [76, 76, 78, 72], "900 K": [94, 94, 95, 85]}}, "conductivity_over_relaxation_time_1e18_per_ohm_m_s": {"300 K": [48, 47, 46, 39], "600 K": [51, 51, 50, 44], "900 K": [57, 57, 56, 51]}, "conductivity_over_relaxation_time_by_axis_1e18_per_ohm_m_s": {"best conducting": {"300 K": [54, 54, 52, 50], "600 K": [58, 58, 57, 55], "900 K": [65, 65, 64, 62]}, "second": {"300 K": [49, 49, 48, 48], "600 K": [54, 54, 53, 54], "900 K": [61, 61, 61, 61]}, "third": {"300 K": [40, 40, 38, 18], "600 K": [42, 42, 40, 23], "900 K": [45, 45, 43, 29]}}, "undoped_seebeck_coefficient_microvolt_per_K": {"300 K": 26, "600 K": 40, "900 K": 47}, "undoped_seebeck_coefficient_with_scattering_by_density_of_states_microvolt_per_K": {"300 K": 19, "600 K": 22, "900 K": 22}, "undoped_seebeck_coefficient_by_axis_microvolt_per_K": {"best conducting": {"300 K": 21, "600 K": 32, "900 K": 37}, "second": {"300 K": 16, "600 K": 21, "900 K": 25}, "third": {"300 K": 45, "600 K": 76, "900 K": 94}}, "undoped_conductivity_over_relaxation_time_1e18_per_ohm_m_s": {"300 K": 48, "600 K": 51, "900 K": 57}, "undoped_conductivity_over_relaxation_time_by_axis_1e18_per_ohm_m_s": {"best conducting": {"300 K": 54, "600 K": 58, "900 K": 65}, "second": {"300 K": 49, "600 K": 54, "900 K": 61}, "third": {"300 K": 40, "600 K": 42, "900 K": 45}}, "undoped_carriers_of_each_sign_per_cm3": {"300 K": 5.1e+20, "600 K": 6e+20, "900 K": 7.5e+20}, "fermi_level_above_the_conduction_band_bottom_eV": {"300 K": [0.3, 0.3, 0.31, 0.41], "600 K": [0.3, 0.3, 0.31, 0.41], "900 K": [0.31, 0.31, 0.32, 0.4]}, "conductivity_mass_in_electron_masses": {"300 K": [0.64, 0.64, 0.66, 0.9], "600 K": [0.72, 0.72, 0.74, 0.94], "900 K": [0.84, 0.84, 0.86, 1.0]}, "seebeck_mass_in_electron_masses": {"300 K": [0.67, 0.67, 0.68, 0.89], "600 K": [0.78, 0.78, 0.8, 1.0], "900 K": [0.9, 0.9, 0.92, 1.1]}, "highest_power_factor_over_relaxation_time_1e10_W_per_m_K2_s": {"300 K": 0.063, "600 K": 0.055}, "doping_at_that_power_factor_per_cm3": {"300 K": 1e+21, "600 K": 1e+21}, "seebeck_coefficient_at_that_power_factor_microvolt_per_K": {"300 K": -4, "600 K": -4}, "overlap_of_these_bands_eV": 0.49}, "structure": {"cell": {"a": 7.739, "b": 7.787, "c": 6.666, "beta": 125.11}, "sites": [["Cu", "2a", 0, 0, 0], ["Cu", "4b", 0.0224, 0.2632, 0.5252], ["As", "2a", 0.5228, 0, 0.0103], ["Se", "2a", 0.1359, 0, 0.7512], ["Se", "4b", 0.1451, 0.2454, 0.2693], ["S", "2a", 0.6414, 0, 0.7601]], "relaxed_in": "r²SCAN", "starting_structure": "a calculated one from the Open Quantum Materials Database"}, "ground_state": {"method": "r²SCAN", "program": "dft", "energy_above_hull_meV_per_atom": 13, "magnetic_order": "none"}, "notes_on_the_results": {"notes": ["The undoped crystal's own electrons and holes change the coefficient by 10 μV/K or more up to 10²¹ per cm³ at 300 K, up to 10²¹ at 600 K and up to 10²¹ at 900 K, and the second set's often at heavier doping and lower temperature too. Those values, of which some even have their sign reversed, hang on the overlap, and on giving electrons and holes the same relaxation time. r²SCAN can close a real gap. HSE06 gives these bands no gap.", "The bands have an overlap of 0.49 eV, against an overlap of 0.49 eV without spin–orbit coupling. A narrow gap or an overlap can change much with the method, and these results with it.", "Within 0.3 eV of their bottom, the conduction bands have minima at the zone-boundary point k = (0, 1, 0) (one valley) and at the zone-boundary point k = (1, 0, −0.5) (one valley, 0.07 eV higher). Here k is in the reciprocal axes of the conventional cell. Valleys with a barrier of under 15 meV between them count as one.", "If the real crystal has a gap, even HSE06 may leave it too narrow or closed, since the structure was relaxed without one, which can move the bonds that set it.", "The undoped values hang on the overlap, and the coefficient above all on the assumption that electrons and holes have the same relaxation time.", "The highest power factor is sought among the dopings of 10¹⁷ to 10²¹ per cm³ that give the coefficient the carriers' own sign, and leave the Fermi level within 0.5 eV of the overlap. At 300 and 600 K it is still rising at one of those limits. At 900 K there is no such doping. At 300 and 600 K its coefficient is under 100 μV/K in size, so the carriers' own conduction of heat would leave a poor thermoelectric."]}, "run_times": {"this_property": ["r²SCAN+SOC single point with band energies, 4 runs (8 atoms, 320 k-points): from 43 s (bands at 14 k-points) to 1.7 min (bands at 274 k-points) on 16 vCPUs (AMD EPYC), summing to 5.2 min.", "BoltzTraP2, band interpolation and Boltzmann transport (8 atoms, 14 bands, 616 irreducible k-points): 43 s on 4 vCPUs (AMD EPYC).", "BoltzTraP2, band interpolation and search for valleys (8 atoms, 14 bands, 616 irreducible k-points): 29 s on 4 vCPUs (AMD EPYC).", "Together these used 88 vCPU-minutes."]}}